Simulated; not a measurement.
{"material": "amorphous Ta₅₆Nb₃₀Bi₁₄ oxide", "nominal_atomic_percent": {"Bi": 4.17, "Nb": 8.93, "O": 70.24, "Ta": 16.67}, "how_its_cells_were_made": "The learned potential PET-MAD-S 1.6 cooled 6 melts of about 101 atoms (starting temperature 3900 to 4400 K) at 87 to 97 K/ps, with its pressure corrected to DFT's, to 45% of their starting temperature, and then to 300 K in a few ps. VASP, in r²SCAN+rVV10 without spin, then relaxed each glass's atoms and volume at 0 K. Springs kept the hot anions from pairing. So fast a quench leaves more disorder than a real glass has, and the composition may really crystallise or unmix.", "cells": 6, "density": {"method": "The volume that VASP's r²SCAN+rVV10 gave after the learned potential's quench.", "known_error": "It was 4% from the measured density (root mean square) in 45 oxide glasses and dense films.", "g_per_cm3": 6.69}, "thermal_conductivity": {"method": "Calculated by the harmonic theory of Allen and Feldman, in r²SCAN+rVV10 without spin, by our plane-wave PAW DFT code. That relaxed each cell's atoms again at its volume, to 0.003 eV/Å, and found its force constants by perturbation theory, at 500 eV and Γ. They were interpolated to 4×4×4 wavevectors, with the long-ranged forces of the Born charges. A mode's diffusivity sums its couplings to the others by the heat flux, and we gave that sum's delta function a Gaussian's standard deviation of 1 to 1.1 meV, which is four spacings of the lower half of the modes. The modes have Bose–Einstein statistics, and the structure is frozen at every temperature. Anharmonicity, the long free paths of sound waves, any electrons' heat and a film's interfaces are left out.", "known_error": "It usually reads low, and it failed its check on films. For about 55 bulk oxide glasses at room temperature, it gave a median 0.8 of the measured value, and 0.65 to 1.1 for eight in ten. About a quarter of those were measured as diffusivities, which we multiplied by our own heat capacities. For 19 oxide and nitride films the median was 0.8 too, but that range was 0.5 to 1.6, and it predicted the changes between one laboratory's films no better than assuming none. In–Zn and In–Ga–Zn oxides read 0.45 to 0.75, and no oxide of Hf or Zr could be checked. Other temperatures are nearly unchecked, and the cold values can be much lower still, as Si₃N₄'s was at 100 K.", "numerical_tests": "In tests on three to fourteen oxide cells each, other k-points, a higher cutoff or HSE06 moved the value at 300 K by under 2%. Twice the atoms moved Al₂O₃'s by 2%, and SiO₂'s by −1 ± 8%. VASP's force constants, with our own sum, agreed within 3% in two cells.", "cautions": ["Some of these results are doubtful; see the notes after them."], "at_300_k_w_per_m_k": 0.631, "its_standard_error_over_the_cells": 0.03, "by_cell_at_300_k_w_per_m_k": {"1": 0.553, "2": 0.697, "3": 0.611, "4": 0.56, "5": 0.669, "6": 0.693}, "thermal_diffusivity_at_300_k_mm2_per_s": 0.295, "by_temperature_w_per_m_k": {"100 K": 0.325, "150 K": 0.439, "200 K": 0.522, "250 K": 0.584, "300 K": 0.631, "400 K": 0.691, "500 K": 0.727, "600 K": 0.749}, "notes_on_the_results": {"cautions": ["In cell 2, some interpolated modes away from Γ are imaginary, and are left out."]}}, "minimum_thermal_conductivity": {"method": "Cahill and Pohl's formula, for comparison, with the speeds of sound from Voigt's averages of VASP's r²SCAN+rVV10 elastic constants. For those a learned potential proposed how the ions follow a strain.", "known_error": "For about 75 oxides and nitrides, the value at 300 K was a median 1.0 times the measured one, and 0.7 to 1.6 for eight in ten. Such cells' Young's moduli average about a fifth under the measured ones, so the speeds are probably a tenth low.", "longitudinal_and_transverse_speeds_km_per_s": [3.79, 2.08], "at_300_k_w_per_m_k": 0.7, "at_high_temperature_w_per_m_k": 0.74}, "thermodynamics": {"method": "Our harmonic sums over the same r²SCAN+rVV10 modes of our DFT code, at constant volume.", "known_error": "They weren't checked against measurements. They leave out anharmonicity, expansion, the glass transition and the configurational entropy.", "heat_capacity_j_per_g_k": {"100 K": 0.142, "150 K": 0.205, "200 K": 0.255, "250 K": 0.292, "300 K": 0.319, "400 K": 0.356, "500 K": 0.378, "600 K": 0.391}, "vibrational_entropy_at_300_k_j_per_k_and_mole_of_atoms": 21.1, "zero_point_energy_mev_per_atom": 69.5}, "vibrations": {"method": "Our sums over the same harmonic r²SCAN+rVV10 modes and Allen–Feldman diffusivities of our DFT code, with the cells pooled. A participation ratio is 1 where all atoms share a mode's energy equally.", "known_error": "They weren't checked against measurements. In four cells of various glasses, VASP's wavenumbers agreed within about 5 cm⁻¹ (root mean square). So small a cell describes the lowest band poorly, and overstates a localised mode's participation ratio.", "columns": ["per cent of the modes", "their mean diffusivity in mm²/s", "per cent of the conductivity at 300 K", "their mean participation ratio at Γ", "per cent of the infrared intensity at Γ, by the Born charges of every cell"], "by_wavenumber_per_cm": {"0 to 100": [12.3, 0.436, 24.2, 0.22, 1.2], "100 to 200": [17.6, 0.299, 23.0, 0.36, 5.7], "200 to 300": [16.2, 0.286, 18.7, 0.39, 13.7], "300 to 400": [13.9, 0.268, 13.5, 0.35, 12.7], "400 to 500": [11.3, 0.204, 7.2, 0.25, 12.9], "500 to 600": [8.2, 0.201, 4.3, 0.18, 19.0], "600 to 700": [8.5, 0.248, 4.5, 0.22, 21.7], "700 to 800": [3.9, 0.294, 1.9, 0.19, 7.3], "800 to 900": [4.6, 0.326, 2.0, 0.21, 3.9], "900 to 1000": [3.3, 0.152, 0.5, 0.12, 1.9], "1000 to 1100": [0.1, 0.02, 0.0, 0.05, 0.0]}}, "dielectric_response": {"method": "Perturbation theory in r²SCAN+rVV10 by our DFT code, on a shifted 2×2×2 mesh, with the ions' part from the harmonic modes at Γ. One soft mode can dominate that part in a cell, so these are medians over every cell.", "known_error": "These weren't themselves checked against measurements. In 356 oxide cells both constants were a median 2% above those of a method in VASP, whose static constant erred by about 25% against measured oxides. That one was 1.6 to 1.8 times too high for five of nine films with much La or Zr, and only 0.4 to 0.6 of the four highest measured constants, those of Nb₂O₅, SrTa₂O₆, LaLuO₃ and a bismuth borate.", "electronic_dielectric_constant": 4.51, "static_dielectric_constant": 23.1, "mean_born_charges_e": {"Bi": 4.46, "Nb": 6.07, "O": -2.51, "Ta": 6.18}}, "run_times": ["r²SCAN+rVV10 relaxation, perturbation theory with a field and Allen–Feldman sums in our DFT code, 6 runs (100 to 101 atoms): 639 to 787 s each on 16 vCPUs (AMD EPYC)."]}